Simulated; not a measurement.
{"formula": "LiLaOSe", "space_group": "P4/nmm", "property": "spin–orbit splittings at the band edges", "method": {"name": "r²SCAN with spin–orbit coupling", "program": "dft", "known_error": "In our tests on 11 semiconductors with no atom heavier than tellurium, r²SCAN's split-off energies were typically 5% under the measured ones (in Carrier and Wei, arXiv:cond-mat/0403409), while its gaps are usually too narrow, and its spin splittings have had only one test against measurement (Sakano et al., arXiv:1205.3005)."}, "notes": ["The bands, and so the gap, were made self-consistent with spin–orbit coupling, with no atom moved.", "The crystal has an inversion, which with time reversal keeps every level twofold, so no band's spins are split.", "The remaining notes are on the crystal's structure and ground state.", "The gap in r²SCAN is typically 20 to 30% too narrow, by our tests."], "structure": {"origin_choice": 2, "cell": {"a": 4.092, "c": 9.087}, "sites": [["Li", "2a", 0.75, 0.25, 0], ["La", "2c", 0.25, 0.25, 0.3662], ["O", "2b", 0.75, 0.25, 0.5], ["Se", "2c", 0.25, 0.25, 0.8309]], "relaxed_in": "r²SCAN", "starting_structure": "a calculated one, made by putting other elements into a structure from the Materials Project or the Crystallography Open Database and relaxing it with the learned potential PET-OMat"}, "values": {"r²SCAN_gap_without_the_coupling_eV": 3.33, "r²SCAN_gap_with_the_coupling_eV": 3.2, "valence_top_at": "Γ", "conduction_bottom_at": "Γ", "valence_split_off_energy_eV": 0.38, "valence_spin_splitting_meV": 0, "valence_spin_splitting_coefficient_α_eV_Å": 0, "conduction_spin_splitting_meV": 0, "conduction_spin_splitting_coefficient_α_eV_Å": 0}, "ground_state": {"method": "r²SCAN", "program": "dft", "energy_above_hull_meV_per_atom": 0, "magnetic_order": "none"}, "notes_on_the_results": {"notes": ["Without the coupling, the valence edge at Γ has three levels within 174 meV. With it, the second pair of levels there lies 111 meV lower than the first, and the third 463 meV lower. That fits one threefold level which the crystal field has split, with a split-off energy of 379 meV, though the levels' orbitals weren't examined.", "Without the coupling, the conduction edge isn't a threefold level that lies clear of the other bands, so it gets no split-off energy."]}, "run_times": {"this_property": ["r²SCAN+SOC single point with band energies (8 atoms, 64 k-points, with a search for the band edges over many further k-points): 8 s on 16 vCPUs (Intel Xeon)."]}}